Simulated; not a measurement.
{"property": "how strain changes a point defect's energies", "host": "bcc Nb", "formula": "Nb", "defect": "Ga on a site of Nb", "symbol": "Ga_Nb", "method": "Plane-wave PAW DFT, in a supercell of 128 sites with 6×6×6 k-points, Methfessel–Paxton smearing of 0.2 eV and the defect's own symmetry, at 0 K and without vibrations, dispersion or spin–orbit coupling. It started on that site and was rattled and relaxed, and no other site was searched. PBEsol relaxed the atoms to 0.005 eV/Å without strain, and to 0.01 at each strain of the series. r²SCAN and RPBE each moved the atoms again, without strain. Each method has its own lattice and elastic constants, and its cutoff's middle is 390 eV in PBEsol, 450 eV in r²SCAN and 390 eV in RPBE. Each relaxed cell was searched for lower electronic states of that symmetry. A strained one starts from the unstrained structure and magnetic order, so another form may come lower under strain. Dipoles come from the stress less the perfect supercell's, averaged over the defect's own symmetry.", "known_error": "On about 4×4×4 k-points the main method (PBEsol, or RPBE in Fe, Co and Ni) missed 63 measured volumes of solutes and vacancies in elemental metals by just over 25% of their mean size on average, with every clear sign right, which narrowly fails a mark that was set beforehand. It was worst in iron and for both vacancies that were checked, whose contractions came out about twice the measured ones. No compound was checked. The series' departures from straight lines depend on the k-mesh, and are unsure.", "definitions": "Strain and stress are positive in tension. The conventional cell's a lies along x and its b in the plane of x and y, and tensors are listed as xx, yy, zz, yz, xz and xy. The elastic dipole is minus the formation energy's slope in the strain, with the atoms' chemical potentials fixed. The relaxation volume is that energy's slope in the pressure, where 1 Å³ is 6.24 meV/GPa. It's the crystal's change of volume at a fixed number of sites. An atom's listed neighbours are only its nearest, and may leave out bonds that are over about a tenth longer. Under biaxial strain the crystal is a film on the named plane with a free face, and under uniaxial stress a bar along the named direction with free sides, both by linear elasticity.", "notes": ["PBEsol's C44 for niobium is about half the measured one."], "host_crystal": {"space_group": "Im-3m", "a_b_c_Å": {"PBEsol": [3.271, 3.271, 3.271], "r²SCAN": [3.303, 3.303, 3.303], "RPBE": [3.329, 3.329, 3.329]}, "volume_per_atom_Å3": {"PBEsol": 17.51, "r²SCAN": 18.02, "RPBE": 18.45}, "bulk_modulus_GPa": {"PBEsol": 182, "r²SCAN": 175, "RPBE": 163}, "elastic_constants_in_PBEsol_GPa": {"C11": 265, "C12": 141, "C44": 15}}, "structure_in_PBEsol": {"point_group_within_0.04_Å": "m-3m", "in_words": "One Ga has 8 Nb at 2.85 Å, and lies on a site of Nb, which in the perfect crystal has 8 neighbours at a mean 2.83 Å.", "nearest_atoms_Å": ["Ga 0.00 0.00 0.00", "Nb 1.65 1.65 -1.65", "Nb -1.65 -1.65 1.65", "Nb -1.65 -1.65 -1.65", "Nb -1.65 1.65 -1.65", "Nb 1.65 1.65 1.65", "Nb 1.65 -1.65 -1.65", "Nb 1.65 -1.65 1.65", "Nb -1.65 1.65 1.65"]}, "Bader_charges_and_volumes_in_PBEsol": "Ga -0.68 e and 17.5 Å³", "elastic_dipole_eV": {"PBEsol": [-3.5, -3.5, -3.5, 0.0, 0.0, 0.0], "r²SCAN": [-3.6, -3.6, -3.6, 0.0, 0.0, 0.0], "RPBE": [-2.9, -2.9, -2.9, 0.0, 0.0, 0.0]}, "relaxation_volume_Å3": {"PBEsol": -3.1, "r²SCAN": -3.3, "RPBE": -2.9}, "slopes_of_the_formation_energy": {"meV_per_%_of_biaxial_strain": {"(1 1 0)": {"PBEsol": 17, "r²SCAN": 17, "RPBE": 15}}, "meV_per_%_of_strain_under_uniaxial_stress": {"[1 0 0]": {"PBEsol": 11, "r²SCAN": 11, "RPBE": 9}}}, "agreement_of_the_methods": "Each of the defect's volumes and slopes has 3 methods. Of the 3 that aren't close to zero, they agree on every sign, and their range is a median 13% of the largest size.", "series_in_PBEsol": {"hydrostatic_pressure": {"volume_change_%": [-1.5, 0.0, 1.5], "pressure_GPa": [2.82, 0.0, -2.65], "defect": {"change_in_formation_energy_meV": [-55, 0, 50], "mean_distance_from_Ga_to_its_8_nearest_Nb_Å": [2.831, 2.849, 2.866]}}, "biaxial_strain_on_(1 1 0)": {"strain_%": [-2.0, -1.0, 0.0, 1.0, 2.0], "stress_GPa": [-2.98, -1.47, 0.0, 1.09, 1.8], "volume_change_per_unit_strain": 0.49, "defect": {"change_in_formation_energy_meV": [-46, -23, 0, 11, 40], "mean_distance_from_Ga_to_its_8_nearest_Nb_Å": [2.835, 2.842, 2.849, 2.853, 2.856]}}, "uniaxial_stress_along_[1 0 0]": {"strain_%": [-1.0, 0.0, 1.0], "stress_GPa": [-1.64, 0.0, 1.69], "volume_change_per_unit_strain": 0.3, "defect": {"change_in_formation_energy_meV": [-15, 0, 7], "mean_distance_from_Ga_to_its_8_nearest_Nb_Å": [2.845, 2.849, 2.852]}}}, "run_times": ["PBEsol relaxation, in the DFT code (128 atoms): 132 s on 32 vCPUs (Intel Xeon).", "PBEsol relaxation and search for lower states of the perfect supercell, in the DFT code (128 atoms): 96 s on 32 vCPUs (AMD EPYC).", "PBEsol relaxation and search for lower states, in the DFT code (128 atoms): 533 s on 32 vCPUs (Intel Xeon).", "PBEsol relaxations and searches for lower states under strain of the perfect supercell, in the DFT code, 3 runs (128 atoms): 195 to 1,196 s each on 32 vCPUs (AMD EPYC).", "PBEsol relaxations and searches for lower states under strain, in the DFT code, 3 runs (128 atoms): 678 to 3,255 s each on 32 vCPUs (AMD EPYC, AMD EPYC 9755, Intel Xeon).", "r²SCAN relaxation and search for lower states of the perfect supercell, in the DFT code (128 atoms): 121 s on 32 vCPUs (AMD EPYC).", "r²SCAN relaxation and search for lower states, in the DFT code (128 atoms): 521 s on 32 vCPUs (AMD EPYC).", "RPBE relaxation and search for lower states of the perfect supercell, in the DFT code (128 atoms): 129 s on 32 vCPUs (AMD EPYC).", "RPBE relaxation and search for lower states, in the DFT code (128 atoms): 417 s on 32 vCPUs (AMD EPYC)."]}